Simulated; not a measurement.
{"material": "amorphous Ta₆₁Si₈Te₃₁ oxide", "family": "optical oxide films and glasses", "design": {"base": "Ta", "second": "Te", "second_percent": 31, "third": "Si", "third_percent": 8, "fourth": null, "fourth_percent": 0}, "nominal_atomic_percent": {"O": 69.74, "Si": 2.42, "Ta": 18.46, "Te": 9.38}, "method": "One cell of this glass, which learned potentials quenched from the melt and DFT then relaxed. One cell's values scatter about the glass's. Springs kept the hot anions from pairing. So fast a quench leaves more disorder than a real glass has, and the composition may really crystallise or unmix. VASP then calculated the cells in r²SCAN+rVV10 at one k-point, without spin. A cell counts as relaxed if no force is over 0.15 eV/Å. A learned potential proposes how the ions follow a strain or a field, and directions in which it slides are pinned. That can leave one cell's modulus a fifth too high. The moduli are Voigt's averages, an upper bound. Neighbours are counted within 1.32 times the cation's usual distance to its three nearest anions, and their means are over the cations. The mean bond length averages each kind of bond's median. The formation energy is from the elements' crystals and molecules, whose runs had their own cutoff and k-meshes, with no correction. The electrons' responses are plain r²SCAN's. The spectrum is of independent electrons on a finer mesh, with the empty bands raised by HSE06's shift. Tauc's line is fitted where α is 30,000 to 200,000 per cm, and no gap is given where it ends well below the cells' lowest transitions. The index is at 633 nm, from ε∞ in a finite field, with that spectrum's dispersion.", "check_against_measurements": {"summary": "Against measurements on dense films and bulk glasses of oxides and oxynitrides, this method's mean error, and its root-mean-square error in a change, were: density 1% low and 5% (45 cases); Young's modulus 18% low and 21% (29 cases); index 1% high and 3% (34 cases); dielectric constant κ 3% low and 37% (76 cases); Tauc gap 13% low and 23% (31 cases, and 1 with no value). Over amorphous materials of all sorts, they were 1% high and 2% for 50 bond lengths, and 1% high and 13% for 53 coordination numbers. No formation energy or thermal conductivity was compared.", "properties": {"density": {"bar": "met", "least_change_taken_as_resolved": "12%"}, "Young's modulus": {"bar": "missed, with an error in a change of 21% (23% among films), against a bar of 11% and 64% for predicting no change", "least_change_taken_as_resolved": "26%"}, "refractive index": {"bar": "missed, with an error in a change of 4.1% among films, against a bar of 3.5% and 19% for predicting no change", "least_change_taken_as_resolved": "7%"}, "dielectric constant κ": {"bar": "missed, with an error in a change of 37% (45% among films), against a bar of 15% and 90% for predicting no change", "least_change_taken_as_resolved": "57%"}, "Tauc gap": {"bar": "missed, with an error in a change of 23%, against a bar of 9% and 39% for predicting no change", "least_change_taken_as_resolved": "26%"}, "mean bond length": {"bar": "missed, with an error in a change of 2.7% among films, against a bar of 2% and 22% for predicting no change", "least_change_taken_as_resolved": "4%"}, "mean coordination number": {"bar": "missed, with an error in a change of 13% (15% among films), against a bar of 10% and 69% for predicting no change", "least_change_taken_as_resolved": "17%"}}}, "atoms_in_the_cell": {"O": 69, "Si": 3, "Ta": 18, "Te": 9}, "density_g_per_cm3": 6.549, "youngs_modulus_gpa": 77.785, "mean_coordination": 5.067, "mean_bond_length_angstrom": 1.919, "formation_energy_ev_per_atom": -2.5, "static_dielectric_constant": 18.642, "refractive_index": 2.082, "tauc_gap_ev": 4.09, "bulk_modulus_gpa": 63.57, "shear_modulus_gpa": 30.008, "electronic_dielectric_constant": 4.142, "hse06_gap_between_levels_at_gamma_ev": 4.139, "failures": [], "structure_from_the_learned_potential": {"cubic_cell_side_angstrom": 11.284, "positions_angstrom": {"O": [[10.854, 4.76, 5.294], [9.192, 1.776, 9.733], [1.654, 5.048, 0.105], [7.504, 1.801, 4.169], [4.596, 0.306, 4.562], [7.237, 1.395, 0.241], [7.937, 9.214, 8.44], [0.701, 0.578, 5.24], [2.932, 2.282, 4.186], [9.145, 0.32, 2.496], [3.115, 0.588, 6.51], [8.605, 0.564, 7.514], [7.121, 7.931, 2.513], [6.252, 0.029, 2.481], [9.011, 10.451, 10.926], [3.449, 4.932, 3.912], [4.89, 9.112, 1.939], [1.589, 9.971, 7.458], [3.439, 7.501, 11.05], [10.998, 9.584, 3.741], [3.497, 7.464, 3.601], [11.125, 3.159, 0.99], [6.36, 7.598, 11.269], [10.404, 3.834, 8.185], [0.413, 7.088, 3.189], [3.38, 10.287, 11.215], [1.275, 3.838, 2.848], [3.513, 11.245, 2.518], [0.415, 10.328, 0.169], [2.011, 2.582, 8.085], [9.591, 8.52, 1.552], [10.56, 2.163, 3.757], [10.307, 9.206, 6.56], [6.212, 10.317, 11.039], [10.732, 6.636, 7.439], [3.563, 3.514, 1.688], [8.268, 5.792, 6.149], [7.835, 8.685, 5.528], [5.933, 4.929, 6.846], [2.497, 5.258, 8.908], [1.933, 1.438, 0.641], [7.235, 5.779, 9.272], [6.049, 2.345, 6.593], [9.2, 6.239, 2.341], [6.014, 6.737, 4.923], [1.324, 7.816, 5.679], [2.657, 9.851, 4.694], [9.109, 11.273, 5.205], [0.429, 7.53, 11.055], [8.848, 2.841, 6.54], [3.178, 3.058, 10.512], [6.591, 10.992, 6.328], [5.698, 3.803, 4.506], [1.085, 0.316, 2.849], [3.694, 3.748, 6.337], [6.079, 2.836, 2.096], [8.677, 2.973, 1.922], [1.891, 9.17, 2.132], [5.256, 8.624, 9.31], [8.745, 7.733, 10.563], [5.077, 1.406, 9.412], [7.745, 5.296, 0.622], [10.79, 9.073, 9.063], [0.161, 0.891, 7.98], [6.467, 7.334, 7.461], [5.366, 9.393, 4.23], [1.711, 7.592, 8.703], [5.434, 5.878, 2.287], [5.677, 3.837, 10.71]], "Si": [[4.938, 10.546, 2.978], [5.294, 3.687, 6.048], [6.727, 6.242, 6.321]], "Ta": [[10.505, 0.187, 3.878], [7.632, 1.489, 5.971], [7.578, 1.43, 2.237], [10.43, 9.018, 10.81], [1.955, 6.658, 10.324], [0.58, 8.34, 7.345], [4.816, 9.014, 11.185], [2.352, 0.453, 4.374], [9.911, 1.972, 8.097], [9.949, 5.108, 6.772], [1.852, 8.299, 3.819], [8.574, 9.818, 6.635], [8.078, 7.174, 1.045], [1.781, 3.365, 0.942], [1.944, 10.848, 1.134], [5.441, 7.514, 3.328], [6.958, 7.789, 9.25], [4.943, 4.143, 2.802]], "Te": [[4.827, 10.317, 5.955], [7.508, 4.273, 10.37], [2.045, 0.445, 8.132], [10.299, 3.689, 2.652], [4.794, 2.048, 11.101], [9.951, 7.804, 3.367], [2.107, 3.92, 4.682], [3.448, 3.689, 8.574], [7.612, 0.117, 10.125]]}}, "structure_relaxed_by_dft": {"cubic_cell_side_angstrom": 11.235, "positions_angstrom": {"O": [[10.821, 4.731, 5.28], [9.163, 1.789, 9.747], [1.622, 5.007, 0.076], [7.476, 1.808, 4.163], [4.588, 0.297, 4.547], [7.21, 1.386, 0.243], [7.892, 9.186, 8.393], [0.706, 0.592, 5.237], [2.934, 2.291, 4.157], [9.135, 0.32, 2.474], [3.124, 0.572, 6.467], [8.61, 0.58, 7.496], [7.107, 7.966, 2.497], [6.242, 0.023, 2.475], [8.952, 10.399, 10.869], [3.444, 4.921, 3.872], [4.855, 9.077, 1.93], [1.576, 9.941, 7.383], [3.425, 7.459, 11.027], [10.963, 9.539, 3.733], [3.479, 7.419, 3.566], [11.049, 3.144, 1.03], [6.315, 7.526, 11.219], [10.391, 3.834, 8.212], [0.366, 7.036, 3.17], [3.361, 10.262, 11.151], [1.272, 3.837, 2.847], [3.491, 11.213, 2.509], [0.4, 10.273, 0.156], [2.03, 2.543, 8.021], [9.576, 8.422, 1.537], [10.512, 2.181, 3.767], [10.257, 9.135, 6.485], [6.198, 10.26, 10.986], [10.689, 6.592, 7.433], [3.543, 3.475, 1.666], [8.236, 5.791, 6.13], [7.755, 8.654, 5.502], [5.899, 4.919, 6.821], [2.474, 5.219, 8.828], [1.893, 1.426, 0.605], [7.189, 5.735, 9.21], [6.014, 2.336, 6.581], [9.081, 6.202, 2.419], [5.986, 6.7, 4.878], [1.331, 7.74, 5.649], [2.641, 9.792, 4.658], [9.052, 0.006, 5.185], [0.399, 7.466, 10.975], [8.818, 2.887, 6.566], [3.157, 3.019, 10.445], [6.569, 10.965, 6.32], [5.692, 3.8, 4.472], [1.071, 0.334, 2.836], [3.67, 3.744, 6.29], [6.047, 2.801, 2.076], [8.631, 2.995, 1.956], [1.876, 9.123, 2.107], [5.204, 8.588, 9.266], [8.686, 7.694, 10.499], [5.145, 1.431, 9.39], [7.802, 5.239, 0.562], [10.754, 9.028, 9.001], [0.196, 0.862, 8.03], [6.405, 7.329, 7.415], [5.336, 9.35, 4.229], [1.741, 7.577, 8.654], [5.45, 5.868, 2.229], [5.635, 3.863, 10.732]], "Si": [[4.92, 10.505, 2.972], [5.276, 3.676, 6.014], [6.69, 6.232, 6.283]], "Ta": [[10.483, 0.193, 3.866], [7.623, 1.511, 5.965], [7.563, 1.422, 2.235], [10.362, 8.97, 10.75], [1.944, 6.62, 10.266], [0.573, 8.292, 7.305], [4.77, 8.968, 11.13], [2.369, 0.455, 4.361], [9.906, 1.97, 8.121], [9.899, 5.054, 6.759], [1.824, 8.242, 3.795], [8.532, 9.784, 6.598], [8.021, 7.124, 1.04], [1.753, 3.338, 0.931], [1.921, 10.799, 1.13], [5.418, 7.494, 3.284], [6.912, 7.748, 9.204], [4.933, 4.136, 2.769]], "Te": [[4.827, 10.273, 5.945], [7.455, 4.229, 10.29], [2.066, 0.422, 8.096], [10.243, 3.705, 2.683], [4.778, 2.053, 11.071], [9.87, 7.758, 3.38], [2.103, 3.918, 4.652], [3.445, 3.668, 8.521], [7.557, 0.119, 10.078]]}}, "run_times": ["melt and quench on the learned potential PET-MAD-S 1.6 (with VASP's single points, to correct its pressure), 6 runs (96 to 99 atoms): 4,066 to 9,352 s each on 4 vCPUs (AMD EPYC, Intel Xeon).", "r²SCAN+rVV10 relaxation in VASP, 6 runs (96 to 99 atoms): 430 to 2,447 s each on 16 vCPUs (AMD EPYC, Intel Xeon).", "r²SCAN response to a field in VASP, 4 runs (96 to 99 atoms): 2,905 to 3,627 s each on 16 vCPUs (AMD EPYC).", "r²SCAN response to a field in VASP (again, by damped steps, as the Born charges had missed their sum rule), 2 runs (96 to 99 atoms): 2,623 to 4,790 s each on 16 vCPUs (AMD EPYC, Intel Xeon).", "r²SCAN+rVV10 force constants in VASP, 4 runs (96 to 99 atoms): 517 to 729 s each on 16 vCPUs (AMD EPYC, Intel Xeon).", "r²SCAN+rVV10 elastic constants in VASP, 6 runs (96 to 99 atoms): 1,337 to 2,616 s each on 16 vCPUs (AMD EPYC, Intel Xeon).", "HSE06 levels in VASP, 4 runs (96 to 99 atoms): 247 to 307 s each on 16 vCPUs (AMD EPYC).", "r²SCAN optical spectrum in VASP, 4 runs (96 to 99 atoms): 807 to 936 s each on 16 vCPUs (AMD EPYC)."]}